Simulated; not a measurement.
{"material": "amorphous Al₂Sr₂O₅ on GaN", "family": "amorphous insulators on GaN and silicon carbide", "design": {"channel": "GaN", "host": "Al", "guest": "Sr", "share": 0.5, "nitrogen": 0}, "what": "one cell of amorphous Al₂Sr₂O₅", "formula": "Al24Sr24O60", "method": "Quenched from the melt with the learned potential PET-MAD, which also gave the vibrations, and relaxed with its cell in r²SCAN (our DFT code). The gap with vibrations is from one snapshot, so its difference from the gap at rest is noisy. A gap is at Γ. It passes over one filled level for every 20 anions, and up to as many empty ones that are spread over fewer than ten atoms. Our DFT code is version 0.2.0, and VASP is version 6.6.1, in our patched build r10. PET-MAD gives forces in two ways, as the gradient of its energy and by a quicker direct prediction, which needn't agree with it. This cell was quenched with the gradient, and the glasses in the method's own check against measurements with the direct forces. The optical permittivity is from r²SCAN in VASP.", "check_against_measurements": {"summary": "Barriers for holes were compared with 18 photoemission values from three groups, mostly of simple oxides on GaN. A change of insulator within one group's values was 0.63 eV off, against 1.03 eV for predicting no change, but among the metal oxides alone it was hardly better than predicting no change. Barriers for electrons failed the same check (1.6 eV off, no better than no change), and oxynitrides, the interface's own dipole and the other properties are unchecked.", "properties": {"barrier for holes": {"bar": "missed, with an error in a change of 0.63 eV, where 0.5 was allowed and predicting no change gives 1.03", "least_change_taken_as_resolved": "0.65 eV"}}, "failed": {"barrier for electrons": "an error in a change of 1.63 eV, against a bar of 0.50 and 1.60 for predicting no change"}}, "known_limit": "Against 12 measured cases on GaN and SiC, ten of this method's conduction edges were within about 0.8 eV, as often high as low. MgO's was about 3 eV too low, and that of an oxide of Al and Ti 1.5 eV too high. So a change in the barrier for electrons between insulators was no better than predicting none.", "caveats": ["By our own rule, a cell is partly crystallised if its cations' strongest Bragg peak is over half a perfect crystal's. Glassy ones have 0.15 to 0.4 of it, and some lie between.", "The hybrid's gaps of these glasses can miss those of real films by about 2 eV either way. Silica's is 9.9 eV against a measured 8.9 (Afanas'ev and Stesmans, 2000), and MgO's barriers on GaN are 2.3 eV for holes and 0.1 for electrons, against a measured 1.2 and 2.8 (Supardan and colleagues, 2019)."], "quench_ps": 13.8, "partly_crystallised": false, "density_g_cm3": 3.617, "optical_permittivity_zz": 2.79, "gap_ev": {"r2scan": 3.614, "hse06": 4.617, "dielectric_dependent_pbe0": 6.338, "dielectric_dependent_pbe0_with_vibrations": 6.111}, "cations": {"Al": {"anions_around": 4.0, "median_bond_angstrom": 1.763}, "Sr": {"anions_around": 6.042, "median_bond_angstrom": 2.559}}, "largest_force_left_ev_angstrom": 0.027, "structure_from_learned_potential": {"lattice_angstrom": [[11.995, 0.0, 0.0], [0.0, 11.995, 0.0], [0.0, 0.0, 11.995]], "sites_fractional": [["O", 0.2271, 0.2347, 0.5136], ["O", 0.2249, 0.8926, 0.7019], ["Al", 0.7725, 0.8566, 0.4748], ["O", 0.4106, 0.8147, 0.857], ["O", 0.9371, 0.1676, 0.472], ["Sr", 0.2843, 0.4243, 0.2459], ["O", 0.3411, 0.046, 0.8075], ["Sr", 0.2337, 0.1628, 0.9489], ["O", 0.2085, 0.3571, 0.0469], ["Al", 0.5194, 0.9761, 0.5309], ["O", 0.6102, 0.8745, 0.1671], ["Sr", 0.9643, 0.2983, 0.7171], ["O", 0.7807, 0.3787, 0.6722], ["Sr", 0.3339, 0.6476, 0.9553], ["O", 0.4287, 0.0074, 0.4197], ["Sr", 0.3821, 0.6074, 0.459], ["O", 0.7345, 0.126, 0.3586], ["Sr", 0.95, 0.9517, 0.8499], ["Sr", 0.8011, 0.5308, 0.5403], ["O", 0.7984, 0.8525, 0.3305], ["O", 0.8085, 0.7422, 0.565], ["O", 0.7973, 0.4507, 0.1577], ["Sr", 0.5352, 0.1756, 0.3786], ["Al", 0.5686, 0.4252, 0.4421], ["Sr", 0.7349, 0.2055, 0.5635], ["Al", 0.8682, 0.7612, 0.6993], ["O", 0.5703, 0.1017, 0.5859], ["Sr", 0.5023, 0.157, 0.7692], ["Sr", 0.2619, 0.8789, 0.4822], ["O", 0.3532, 0.2994, 0.6976], ["Al", 0.8749, 0.7191, 0.0433], ["Al", 0.8251, 0.3774, 0.0335], ["Sr", 0.1949, 0.1082, 0.6778], ["Al", 0.1399, 0.7757, 0.6878], ["Al", 0.1422, 0.3597, 0.4815], ["O", 0.1142, 0.2899, 0.8423], ["O", 0.2659, 0.4414, 0.5074], ["O", 0.9839, 0.755, 0.9539], ["O", 0.7614, 0.6602, 0.9722], ["Al", 0.8374, 0.5754, 0.2324], ["O", 0.7574, 0.2466, 0.0453], ["O", 0.5258, 0.1411, 0.1887], ["Sr", 0.8818, 0.3362, 0.3299], ["Al", 0.8637, 0.0702, 0.3817], ["O", 0.3307, 0.4546, 0.8734], ["O", 0.7066, 0.2145, 0.8116], ["O", 0.5819, 0.0878, 0.9672], ["Al", 0.4683, 0.1346, 0.0561], ["Al", 0.4126, 0.4126, 0.7655], ["O", 0.1819, 0.6925, 0.5745], ["Al", 0.2544, 0.731, 0.259], ["O", 0.9339, 0.6577, 0.1619], ["O", 0.4048, 0.4888, 0.0847], ["Al", 0.3479, 0.3861, 0.0015], ["O", 0.8063, 0.0413, 0.9655], ["O", 0.1035, 0.3356, 0.3438], ["O", 0.0878, 0.0267, 0.9846], ["O", 0.1111, 0.015, 0.5113], ["Sr", 0.1881, 0.5131, 0.7004], ["Al", 0.7051, 0.3581, 0.7924], ["O", 0.3669, 0.7715, 0.3457], ["Sr", 0.667, 0.8726, 0.9609], ["O", 0.0463, 0.416, 0.5746], ["O", 0.9999, 0.8202, 0.6927], ["Sr", 0.7047, 0.058, 0.1722], ["O", 0.6657, 0.5964, 0.7523], ["Al", 0.7223, 0.7973, 0.217], ["Al", 0.3621, 0.9084, 0.7555], ["O", 0.4874, 0.4742, 0.332], ["Sr", 0.6065, 0.7831, 0.6804], ["Sr", 0.1285, 0.1349, 0.3578], ["O", 0.1393, 0.8037, 0.3213], ["O", 0.8978, 0.6291, 0.7749], ["Al", 0.774, 0.5841, 0.8513], ["O", 0.4455, 0.9009, 0.6349], ["Al", 0.7138, 0.1502, 0.9419], ["Al", 0.0268, 0.6482, 0.8656], ["O", 0.4768, 0.3253, 0.5019], ["Al", 0.5673, 0.5197, 0.6783], ["O", 0.699, 0.3627, 0.4268], ["Al", 0.9795, 0.0474, 0.5612], ["O", 0.6334, 0.8838, 0.5077], ["O", 0.8656, 0.9725, 0.4994], ["O", 0.7731, 0.837, 0.7808], ["O", 0.4186, 0.2581, 0.9852], ["Sr", 0.9558, 0.1413, 0.066], ["O", 0.5923, 0.5382, 0.5375], ["O", 0.4218, 0.5375, 0.6869], ["Sr", 0.2442, 0.9018, 0.982], ["O", 0.9463, 0.0662, 0.26], ["O", 0.8915, 0.5337, 0.361], ["O", 0.3536, 0.0433, 0.0694], ["O", 0.9661, 0.3407, 0.0243], ["Sr", 0.4321, 0.9232, 0.2292], ["O", 0.0645, 0.5131, 0.8982], ["O", 0.1558, 0.6902, 0.8075], ["Al", 0.0906, 0.3825, 0.9553], ["O", 0.5616, 0.3924, 0.7648], ["O", 0.7109, 0.653, 0.2345], ["Al", 0.3427, 0.3216, 0.5524], ["O", 0.7705, 0.4387, 0.9016], ["O", 0.9832, 0.0951, 0.6969], ["O", 0.2311, 0.593, 0.3033], ["Sr", 0.9857, 0.8627, 0.22], ["O", 0.8148, 0.8388, 0.1038], ["Sr", 0.586, 0.5085, 0.1672], ["Sr", 0.0713, 0.6261, 0.4117], ["O", 0.2821, 0.7648, 0.1184]]}, "structure_after_r2scan": {"lattice_angstrom": [[11.655, 0.075, -0.083], [0.075, 12.307, 0.224], [-0.083, 0.224, 11.881]], "sites_fractional": [["O", 0.2338, 0.2331, 0.5092], ["O", 0.2333, 0.8781, 0.7067], ["Al", 0.7795, 0.8608, 0.4704], ["O", 0.4395, 0.81, 0.8534], ["O", 0.9426, 0.1644, 0.4771], ["Sr", 0.2684, 0.435, 0.2482], ["O", 0.348, 0.0329, 0.8095], ["Sr", 0.2271, 0.1582, 0.9438], ["O", 0.2027, 0.3477, 0.0614], ["Al", 0.5233, 0.9818, 0.5266], ["O", 0.6167, 0.883, 0.1629], ["Sr", 0.9637, 0.2789, 0.7235], ["O", 0.7842, 0.38, 0.6757], ["Sr", 0.3354, 0.639, 0.9402], ["O", 0.4241, 0.0148, 0.4164], ["Sr", 0.373, 0.6039, 0.4591], ["O", 0.7324, 0.131, 0.3615], ["Sr", 0.9521, 0.9456, 0.8558], ["Sr", 0.8073, 0.5288, 0.5423], ["O", 0.8107, 0.8592, 0.326], ["O", 0.8117, 0.744, 0.5627], ["O", 0.7655, 0.4609, 0.1627], ["Sr", 0.5307, 0.1846, 0.3734], ["Al", 0.5681, 0.4266, 0.4448], ["Sr", 0.7319, 0.2153, 0.5605], ["Al", 0.8692, 0.7619, 0.7002], ["O", 0.5693, 0.1024, 0.5848], ["Sr", 0.5053, 0.1557, 0.7669], ["Sr", 0.267, 0.8723, 0.4727], ["O", 0.3473, 0.2944, 0.7029], ["Al", 0.8798, 0.7129, 0.0451], ["Al", 0.8082, 0.3841, 0.0481], ["Sr", 0.2171, 0.0881, 0.6571], ["Al", 0.1409, 0.7707, 0.685], ["Al", 0.138, 0.3546, 0.4824], ["O", 0.0572, 0.2692, 0.9], ["O", 0.2632, 0.4367, 0.5055], ["O", 0.9928, 0.7468, 0.9554], ["O", 0.7633, 0.6544, 0.9751], ["Al", 0.8272, 0.5749, 0.2343], ["O", 0.7554, 0.249, 0.0443], ["O", 0.5267, 0.137, 0.1882], ["Sr", 0.8835, 0.3396, 0.3173], ["Al", 0.867, 0.0762, 0.384], ["O", 0.3132, 0.4438, 0.8721], ["O", 0.7127, 0.2165, 0.8096], ["O", 0.5815, 0.0912, 0.9642], ["Al", 0.4679, 0.1354, 0.0544], ["Al", 0.4056, 0.4052, 0.7707], ["O", 0.1742, 0.6971, 0.564], ["Al", 0.2669, 0.7346, 0.2463], ["O", 0.9355, 0.6494, 0.1682], ["O", 0.3964, 0.4844, 0.0803], ["Al", 0.3391, 0.3802, 0.0051], ["O", 0.8131, 0.0473, 0.9684], ["O", 0.0994, 0.335, 0.3436], ["O", 0.0883, 0.0095, 0.0074], ["O", 0.119, 0.0091, 0.5027], ["Sr", 0.1812, 0.5155, 0.6859], ["Al", 0.7081, 0.3583, 0.7967], ["O", 0.3787, 0.7674, 0.3416], ["Sr", 0.6576, 0.8761, 0.956], ["O", 0.0468, 0.3972, 0.5863], ["O", 0.0016, 0.8232, 0.695], ["Sr", 0.7122, 0.059, 0.1755], ["O", 0.6598, 0.5941, 0.7544], ["Al", 0.7318, 0.8036, 0.215], ["Al", 0.3742, 0.9013, 0.755], ["O", 0.4764, 0.4731, 0.3357], ["Sr", 0.6067, 0.7775, 0.6712], ["Sr", 0.1339, 0.1391, 0.352], ["O", 0.154, 0.8248, 0.2879], ["O", 0.898, 0.6293, 0.7762], ["Al", 0.7725, 0.5818, 0.8547], ["O", 0.4476, 0.9032, 0.6279], ["Al", 0.7158, 0.1531, 0.943], ["Al", 0.0285, 0.6397, 0.8697], ["O", 0.4851, 0.3238, 0.513], ["Al", 0.5622, 0.517, 0.6809], ["O", 0.702, 0.3676, 0.4263], ["Al", 0.9879, 0.0417, 0.5629], ["O", 0.637, 0.8911, 0.4994], ["O", 0.8713, 0.9728, 0.4998], ["O", 0.7709, 0.8355, 0.7791], ["O", 0.4114, 0.2557, 0.9817], ["Sr", 0.9605, 0.1593, 0.0546], ["O", 0.5888, 0.5361, 0.5388], ["O", 0.4117, 0.5303, 0.6889], ["Sr", 0.2625, 0.9007, 0.9814], ["O", 0.9454, 0.0782, 0.257], ["O", 0.8911, 0.5297, 0.3615], ["O", 0.3529, 0.0449, 0.0689], ["O", 0.9542, 0.3605, 0.0806], ["Sr", 0.4387, 0.9304, 0.2337], ["O", 0.0575, 0.507, 0.914], ["O", 0.1572, 0.6757, 0.8014], ["Al", 0.0703, 0.3827, 0.9875], ["O", 0.5594, 0.3911, 0.7702], ["O", 0.7089, 0.6653, 0.2417], ["Al", 0.3448, 0.3204, 0.5548], ["O", 0.769, 0.4387, 0.906], ["O", 0.0071, 0.0837, 0.6999], ["O", 0.2237, 0.6062, 0.2996], ["Sr", 0.0036, 0.8991, 0.1749], ["O", 0.822, 0.834, 0.0951], ["Sr", 0.5651, 0.5431, 0.1732], ["Sr", 0.0478, 0.6638, 0.3738], ["O", 0.3074, 0.7521, 0.105]]}, "run_times": ["r²SCAN and HSE06 on the channel's crystal in our DFT code (4 atoms): 11 s on 16 vCPUs (Intel Xeon).", "melt and quench of the insulator on the channel with PET-MAD, 10 runs (294 atoms): 889 to 1,935 s each on 16 vCPUs (AMD EPYC, Intel Xeon).", "r²SCAN relaxation of the stack in our DFT code, 10 runs (384 atoms): 499 to 1,219 s each on 16 vCPUs (AMD EPYC, Intel Xeon).", "melt, quench and vibrations of the glass with PET-MAD, on its energy's gradient, 6 runs (108 atoms): 2,146 to 4,028 s each on 4 vCPUs (AMD EPYC, Intel Xeon).", "r²SCAN relaxation of the glass in our DFT code, 6 runs (108 atoms): 80 to 471 s each on 16 vCPUs (AMD EPYC, Intel Xeon).", "levels of the glass in our DFT code, once with HSE06 and twice with dielectric-dependent PBE0, 6 runs (108 atoms): 180 to 767 s each on 16 vCPUs (AMD EPYC, Intel Xeon)."]}